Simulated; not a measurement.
{"step": "SiH3SiH2* → SiH3* + SiH2*", "face": "tetragonal MoSi₂(112)", "about": "Part of a network of reactions for the thermal atomic layer deposition of MoSi2 on itself. The slab was cut from the crystal at rev-vdW-DF2's lattice (a = 3.215, c = 7.867 Å), and is 8.3 Å thick, with its lowest 57% of atoms held and Si outermost. In rev-vdW-DF2 it had the lowest surface energy of 19 endings of 9 low-index faces that aren't polar, each in its smallest cell, at chemical potentials midway between those of the film's equilibria with its two neighbouring solids. In rev-vdW-DF2's tests of this slab with Cl, CO and an adatom, a finer k-mesh than the energies' moved an energy of adsorption by up to 0.02 eV (1.8%), a wider cell (where the site was the same) by 0.03 eV (2.3%), and more held layers by 0.09 eV (7.4%), where the percentages are of those energies' mean size. Its outer atoms shift off their symmetric places, in patterns that lie within 0.02 eV a cell of one another. The film is taken to be this form of the crystal, though it may grow in another, or be amorphous.", "method": "Plane-wave PAW DFT in our DFT code. rev-vdW-DF2 made the structures and vibrations, from starts that learned potentials proposed, and r²SCAN+rVV10, optB88-vdW and RPBE are single points on those structures. optB88-vdW is close kin to rev-vdW-DF2, so their agreement shows little, and RPBE has no dispersion, so it binds large fragments too weakly. A star marks what is adsorbed. Each fragment is alone in its cell on a clean face, where a film that grows is crowded and rough. Energies are electronic, with no zero-point energy unless they say so. The slab is Mo24Si60, with its lowest 48 atoms held, in a cell of 1.24 nm² by 25 Å, with a dipole correction. Its k-mesh is 2×2 shifted for structures and 3×3 for energies, which are extrapolated from a Gaussian smearing of 0.2 eV. Each energy had a search for lower electronic states. rev-vdW-DF2's also tested for a magnet, and the other methods have spin only where it found one. Wavenumbers are with the slab held still, so by the reduced mass the stretch of a bond to one of its atoms is too low, by up to about half where that atom is much the lighter. Reactants and products are each at their lowest found, and apart, from runs that aren't among those timed here. Atoms count as bonded within 1.22 times the sum of their covalent radii plus 0.1 Å, and hollows of different stacking aren't told apart.", "search": "The learned potential PET-MAD began 18 scans and 40 guesses with the bonds half made, and refined the lowest, which it also tried at 24 other places. Another learned potential climbed from 32 copies of the lowest tops. DFT tried 3 of the lowest paths, and a lower one may exist. Moves between sites and conformers are taken to be faster than the step. One calculator jumped between all these structures, which is the likely cause of any warning on its trajectory's energy.", "known_errors": ["Against 15 barriers of small molecules on Ru, Rh, Ir and NiAl, derived from measurements (three are those of functionals that match molecular beams, one of them RPBE), the mean absolute error was 0.41 eV (46% of the mean size) in rev-vdW-DF2, 0.50 (55%) in r²SCAN+rVV10, 0.35 (39%) in optB88-vdW and 0.16 (18%) in RPBE. On average rev-vdW-DF2 put the 7 from the gas 0.56 eV (77%) too low, the 5 splittings on the surface 0.29 eV (31%) too low and the 3 recombinations 0.28 eV (22%) too high. In rev-vdW-DF2, 29 differences between them of over 0.2 eV (0.87 on average) were 58% off, and 86% had the right sign. So rev-vdW-DF2 missed our pass mark (0.2 eV and 25%, with differences under 50% off and 85% right in sign). RPBE met it. Trends between faces are barely tested. No measured case had a halogen, a precursor or a large ligand, or was on Mo or a silicide.", "A random 162 steps were searched again on PET-MAD alone, about three times as hard and from another seed. In rev-vdW-DF2 its top was over 0.1 eV lower (about 14% of a typical barrier) in 24, and that much higher in 11. Only 10 of the lower ones were converged saddles that lead to the products, and those were at most 0.5 eV lower.", "As a test of the program alone, VASP made r²SCAN+rVV10 single points on the same structures for 1099 steps of smaller fragments without spin. Its barriers differed from our DFT code's by a mean 0.004 eV (0.6% of their mean size), and by at most 0.03."], "outcome": "The top is a saddle that was converged on DFT's forces, with a negative curvature along its mode. DFT relaxations from its two sides gave the structures before and after it. Those could stop at 0.05 eV/Å, so either may be a shelf and no true minimum.", "top_above_the_reactants_eV": {"rev-vdW-DF2": 0.59, "r²SCAN+rVV10": 0.6, "optB88-vdW": 0.65, "RPBE": 0.7, "range": "0.11 eV, 17% of their mean size (0.06 eV without RPBE)"}, "reaction_energy_eV": {"rev-vdW-DF2": -0.49, "r²SCAN+rVV10": -0.58, "optB88-vdW": -0.42, "RPBE": -0.38, "range": "0.20 eV, 43% of their mean size (0.16 eV without RPBE)", "signs": "agree"}, "rates": {"about": "By transition-state theory, at kT/h over the highest in free energy of the top and the two sides, with no tunnelling, diffusion or count of equivalent paths. Where two fragments meet, a constant is per site, and is to be multiplied by both coverages. The adsorbate's atoms vibrate harmonically on a rigid slab, with imaginary modes and those under 50 cm⁻¹ raised to that, which understates the entropy of what is loosely bound.", "°C": [200, 300, 400], "forward": {"rev-vdW-DF2_zero_point_change_to_the_top_eV": -0.02, "rev-vdW-DF2_prefactor_over_the_top_at_300_°C_per_s": "2.9e+12", "log10_rate_constant_per_s": {"rev-vdW-DF2": [6.3, 7.4, 8.2], "r²SCAN+rVV10": [6.2, 7.3, 8.1], "optB88-vdW": [5.6, 6.8, 7.7], "RPBE": [5.2, 6.5, 7.4], "range": [1.1, 0.9, 0.8], "range_without_RPBE": [0.7, 0.6, 0.5]}}, "backward": {"rev-vdW-DF2_zero_point_change_to_the_top_eV": -0.01, "rev-vdW-DF2_prefactor_over_the_top_at_300_°C_per_s": "4.1e+12", "log10_rate_constant_per_s": {"rev-vdW-DF2": [1.2, 3.2, 4.6], "r²SCAN+rVV10": [0.1, 2.3, 3.8], "optB88-vdW": [1.3, 3.3, 4.7], "RPBE": [1.2, 3.2, 4.6], "range": [1.2, 1.0, 0.9], "range_without_RPBE": [1.2, 1.0, 0.9]}}}, "in_rev-vdW-DF2": {"apart": {"SiH3SiH2*": "Si to 1 Si", "SiH2*": "Si to 1 Mo and 1 Si", "SiH3*": "Si to 1 Si"}, "along_the_path": {"before": {"eV_against_the_top_on_the_structures_mesh": -0.56, "parting_Si1–Si4_Å": 2.34, "bonded": "Si to 1 Si"}, "top": {"eV_against_the_top_on_the_structures_mesh": 0.0, "parting_Si1–Si4_Å": 2.4, "bonded": "Si to 1 Mo and 1 Si"}, "after": {"eV_against_the_top_on_the_structures_mesh": -0.95, "parting_Si1–Si4_Å": 3.54, "bonded": "Si to 1 Mo and 1 Si; Si to 1 Si"}}, "at_the_top": {"bonds_to_the_slab_Å": {"Si1–Si(s)": [2.42], "Si1–Mo(s)": [2.98]}, "own_bonds_Å": {"Si1–H2": 1.5, "Si1–H3": 1.5, "Si1–Si4": 2.4, "Si4–H5": 1.5, "Si4–H6": 1.49, "Si4–H7": 1.49}, "bader_charge_e": 0.01, "bader_charges_e": {"Si1": 1.24, "H2": -0.62, "H3": -0.63, "Si4": 1.95, "H5": -0.64, "H6": -0.65, "H7": -0.65}, "work_function_eV": {"clean": 4.58, "with_it": 4.42}, "d_band_centre_of_the_bonded_atoms_when_clean_eV": -0.28, "largest_move_of_a_slab_atom_Å": 0.21, "wavenumbers_cm-1": "85i 35 49 74 153 243 347 355 429 474 605 665 819 838 900 906 2105 2123 2135 2150 2164", "structure_Å": "Si1 0.00 0.00 1.75; H2 -0.63 1.32 2.05; H3 1.37 -0.12 2.34; Si4 -1.33 -1.47 3.09; H5 -1.08 -1.13 4.53; H6 -0.95 -2.90 2.86; H7 -2.77 -1.27 2.78; Mo(s) 0.67 0.46 -1.12; Si(s) -0.65 -1.40 -0.11"}}, "run_times": ["a search for a fragment's poses with the learned potential PET-MAD (91 atoms): 142 s on 16 vCPUs (AMD EPYC).", "a search for a step's saddles with the learned potential PET-MAD (91 atoms): 1,553 s on 16 vCPUs (AMD EPYC).", "rev-vdW-DF2 search for a saddle and its ends in our DFT code, with the learned potential PET-MAD choosing the steps, 2 runs (91 atoms): 279 to 413 s each on 16 vCPUs (AMD EPYC).", "rev-vdW-DF2 relaxation of a slab in our DFT code (84 atoms): 23 s on 16 vCPUs (AMD EPYC).", "rev-vdW-DF2 single point on a slab in our DFT code, with a search for lower electronic states, 3 runs (84 to 91 atoms): 16 to 186 s each on 16 vCPUs (AMD EPYC).", "r²SCAN+rVV10 single point on a slab in our DFT code, with a search for lower electronic states, 2 runs (84 to 91 atoms): 92 to 110 s each on 16 vCPUs (AMD EPYC).", "optB88-vdW single point on a slab in our DFT code, with a search for lower electronic states, 2 runs (84 to 91 atoms): 29 to 35 s each on 16 vCPUs (AMD EPYC).", "RPBE single point on a slab in our DFT code, with a search for lower electronic states, 2 runs (84 to 91 atoms): 41 to 51 s each on 16 vCPUs (AMD EPYC).", "searches for saddles and their ends with a learned potential, and not DFT (91 atoms): 19 s on one shared H100.", "rev-vdW-DF2 force constants of an adsorbate by finite differences in our DFT code, 2 runs (91 atoms): 157 to 245 s each on 16 vCPUs (AMD EPYC)."]}